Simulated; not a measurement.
{"formula": "Hf2RuAu", "space_group": "P4/mmm", "property": "plasma frequency and Fermi velocity", "method": {"name": "r²SCAN", "program": "The DFT code and BoltzTraP2 26.3.1", "known_error": "In our tests on 28 metals, its plasma frequencies missed the measured ones by 13% in the median and were mostly too high, most of all in the magnets Fe and FeSn, at 1.7 and 2.6 times the measured."}, "notes": ["BoltzTraP2 interpolated the bands from 252 irreducible k-points. The sums over the Fermi surface are at 300 K, without spin–orbit coupling. The plasma frequency is Drude's, unscreened. All electrons are taken to have one mean free path λ, which isn't calculated. Correlations that make electrons heavier are left out."], "structure": {"cell": {"a": 3.208, "c": 7.065}, "sites": [["Hf", "2g", 0, 0, 0.232], ["Ru", "1c", 0.5, 0.5, 0], ["Au", "1d", 0.5, 0.5, 0.5]], "relaxed_in": "r²SCAN", "starting_structure": "a calculated one from the Alexandria database"}, "values": {"plasma_frequency_eV": 5.04, "rms_fermi_velocity_1e5_m_per_s": 5.37, "resistivity_times_mean_free_path_1e-16_ohm_m2": 10.9, "lowest_plasma_frequency_eV": 4.74, "highest_plasma_frequency_eV": 5.18, "resistivity_times_mean_free_path_along_best_axis_1e-16_ohm_m2": 10.4, "resistivity_times_mean_free_path_along_worst_axis_1e-16_ohm_m2": 12.0}, "ground_state": {"method": "r²SCAN", "program": "dft", "energy_above_hull_meV_per_atom": 101, "magnetic_order": "none"}, "notes_on_the_results": {"notes": ["The plasma frequency is 5.18 eV in the ab plane and 4.74 along c, with a root mean square of 5.04. On their own k-mesh, these sums have 0.61 states per eV and atom at the Fermi level.", "The resistivity times λ is 10.4 × 10⁻¹⁶ Ω m² in the ab plane and 12.0 along c, with a harmonic mean of 10.9."]}, "run_times": {"this_property": ["r²SCAN single point with band energies, 3 runs (4 atoms, 576 k-points): from 12 s (bands at 105 k-points) to 23 s (bands at 320 k-points) on 4 vCPUs (Intel Xeon), summing to 53 s.", "BoltzTraP2, band interpolation and Boltzmann transport, 2 runs (4 atoms): 9 s (3 bands, 252 irreducible k-points) and 10 s (4 bands, 105 irreducible k-points) on 4 vCPUs (AMD EPYC).", "Together these used 4.8 vCPU-minutes."]}}